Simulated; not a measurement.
{"series": "Hf adatoms on metals' bcc (100) faces", "what_changes": "the substrate's metal", "about": "These values are gathered from the members' own records, and the series may have further members that aren't given here. A pair of members is compared in the methods that have both. The methods disagree on it if two put it in opposite orders, each by more than any stated margin, and it's otherwise too close to tell if one is within that margin. Signs are counted likewise. A percentage is null where the mean size is within the margin. Agreement between methods doesn't show that they're right.", "quantities": [{"quantity": "barrier for hopping, in the easiest direction, in eV", "methods_and_checks": ["Plane-wave PAW in the DFT code. Sites and paths were searched on a learned potential that was corrected to each member's first method, and were converged in every semilocal one, while any hybrid's values are single points. A barrier for hopping is the highest saddle on the lowest route that was found from the adatom's lowest site to a copy of it, less that site's energy. On flat faces, mostly of metals, r²SCAN+rVV10's barriers have a median error of 26% against 87 measurements, which misses our mark of 20%."], "members": [{"member": "Fe(100)", "note": "Its own record lists a doubt.", "RPBE": 0.436, "r²SCAN+rVV10": 0.426}, {"member": "Nb(100)", "note": "Its own record lists a doubt.", "r²SCAN+rVV10": 0.387, "PBEsol": 0.483, "RPBE": 0.45}, {"member": "Mo(100)", "note": "Its own record lists a doubt.", "PBEsol": 0.978, "r²SCAN+rVV10": 0.876, "RPBE": 0.955}, {"member": "Ta(100)", "r²SCAN+rVV10": 0.497, "PBEsol": 0.531, "RPBE": 0.578}, {"member": "W(100)", "note": "Its own record lists a doubt.", "r²SCAN+rVV10": 1.287, "PBEsol": 1.378, "RPBE": 1.342}], "agreement": {"margin": 0.02, "r²SCAN+rVV10 against RPBE": {"on_each_member's_sign": {"agree": 5, "disagree": 0}, "on_each_pair's_order": {"agree": 9, "disagree": 0, "too_close_to_tell": 1}, "mean_difference": -0.0576, "mean_absolute_difference_as_percent_of_the_mean_size": 7.7, "mean_absolute_difference_in_changes_between_members_as_percent_of_their_mean_size": 7.2}, "PBEsol against RPBE": {"on_each_member's_sign": {"agree": 4, "disagree": 0}, "on_each_pair's_order": {"agree": 6, "disagree": 0}, "mean_difference": 0.0112, "mean_absolute_difference_as_percent_of_the_mean_size": 4.2, "mean_absolute_difference_in_changes_between_members_as_percent_of_their_mean_size": 8.5}}}, {"quantity": "barrier for exchange with a surface atom, in eV", "methods_and_checks": ["Plane-wave PAW in the DFT code. Sites and paths were searched on a learned potential that was corrected to each member's first method, and were converged in every semilocal one, while any hybrid's values are single points. In an exchange the adatom takes a surface atom's place, and that atom becomes the adatom. On flat faces, mostly of metals, r²SCAN+rVV10's barriers have a median error of 26% against 87 measurements, which misses our mark of 20%."], "members": [{"member": "Fe(100)", "note": "Its own record lists a doubt.", "RPBE": 0.715, "r²SCAN+rVV10": 0.834}, {"member": "Mo(100)", "note": "Its own record lists a doubt.", "PBEsol": 1.545, "r²SCAN+rVV10": 1.49, "RPBE": 1.484}, {"member": "W(100)", "note": "Its own record lists a doubt.", "r²SCAN+rVV10": 2.03, "PBEsol": 1.895, "RPBE": 1.884}], "agreement": {"margin": 0.02, "r²SCAN+rVV10 against RPBE": {"on_each_member's_sign": {"agree": 3, "disagree": 0}, "on_each_pair's_order": {"agree": 3, "disagree": 0}, "mean_difference": 0.0903, "mean_absolute_difference_as_percent_of_the_mean_size": 6.6, "mean_absolute_difference_in_changes_between_members_as_percent_of_their_mean_size": 12.0}, "PBEsol against RPBE": {"on_each_member's_sign": {"agree": 2, "disagree": 0}, "on_each_pair's_order": {"agree": 1, "disagree": 0}, "mean_difference": 0.036, "mean_absolute_difference_as_percent_of_the_mean_size": 2.1, "mean_absolute_difference_in_changes_between_members_as_percent_of_their_mean_size": 12.5}}}, {"quantity": "adsorption energy, in eV", "methods_and_checks": ["Plane-wave PAW in the DFT code. Sites and paths were searched on a learned potential that was corrected to each member's first method, and were converged in every semilocal one, while any hybrid's values are single points. An adsorption energy is from the clean slab and the free atom, and is negative where the atom binds. Against 26 measured adsorption energies of metal atoms, nearly all on metals, r²SCAN+rVV10's median error is 26% (0.53 eV; always guessing the measured median gives 15%), and it binds too strongly in 21. That misses our mark of 10%."], "members": [{"member": "Fe(100)", "note": "Its own record lists a doubt.", "RPBE": -5.475, "r²SCAN+rVV10": -5.686}, {"member": "Nb(100)", "note": "Its own record lists a doubt.", "r²SCAN+rVV10": -5.98, "PBEsol": -6.643, "RPBE": -5.344}, {"member": "Mo(100)", "note": "Its own record lists a doubt.", "PBEsol": -7.662, "r²SCAN+rVV10": -6.915, "RPBE": -6.265}, {"member": "Ta(100)", "r²SCAN+rVV10": -5.897, "PBEsol": -6.346, "RPBE": -5.146}, {"member": "W(100)", "note": "Its own record lists a doubt.", "r²SCAN+rVV10": -7.181, "PBEsol": -7.723, "RPBE": -6.39}], "agreement": {"margin": 0.02, "all methods": {"on_each_member's_sign": {"agree": 5, "disagree": 0}, "on_each_pair's_order": {"agree": 8, "disagree": 2}}, "r²SCAN+rVV10 against RPBE": {"on_each_member's_sign": {"agree": 5, "disagree": 0}, "on_each_pair's_order": {"agree": 8, "disagree": 2}, "mean_difference": -0.608, "mean_absolute_difference_as_percent_of_the_mean_size": 10.6, "mean_absolute_difference_in_changes_between_members_as_percent_of_their_mean_size": 37.4}, "PBEsol against RPBE": {"on_each_member's_sign": {"agree": 4, "disagree": 0}, "on_each_pair's_order": {"agree": 6, "disagree": 0}, "mean_difference": -1.31, "mean_absolute_difference_as_percent_of_the_mean_size": 22.6, "mean_absolute_difference_in_changes_between_members_as_percent_of_their_mean_size": 13.4}}}]}